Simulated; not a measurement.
{"series": "A film of a wurtzite-type crystal (0001), 8 cation planes thick, at the polar bulk's lattice, between Ag(111) electrodes", "what_changes": "the film", "about": "These values are gathered from the members' own records, and the series may have further members that aren't given here. A pair of members is compared in the methods that have both. The methods disagree on it if two put it in opposite orders, each by more than any stated margin, and it's otherwise too close to tell if one is within that margin. Signs are counted likewise. A percentage is null where the mean size is within the margin. Agreement between methods doesn't show that they're right.", "quantities": [{"quantity": "the electron barrier at the top electrode, with the polarisation pointing towards it, with HSE06's band edges, in eV", "methods_and_checks": ["Each is a shorted, periodic stack at 0 K, relaxed in r²SCAN+rVV10 in VASP from one domain, with interfaces that the learned potential PET-MAD proposed. The other methods are single points on that structure. The electrodes are strained onto the film, by amounts and in cells that can differ between members. An alloy is one ordered arrangement. A stack with an electrode of pure Fe, Co or Ni has collinear spin, and any other has no spin, even if it's magnetic. A barrier is the distance from the Fermi level to the film's band edge, extrapolated to its outermost cations along the straight line of the electrostatic potential at its middle's atoms, whose slope is the field. In a polar (001) fluorite that line is fitted with a tail from each face, which falls to 31% a plane, so its field is the one that the middle would have without the faces' distortions. The values with HSE06's edges are r²SCAN+rVV10's, moved by HSE06's shift of the edge in the film's bulk, so for one bulk their changes are r²SCAN+rVV10's own. These ideal interfaces miss our marks against measured ones, which are rough, oxidised and full of defects. Our 52 barriers with HSE06's edges are a mean of 0.6 eV (28%) off, counting three that we couldn't calculate as wholly wrong, and their changes between electrodes 0.47 eV (94%), with 71% of signs right. In GaN the Fermi level always came out too near the valence band, by up to 1.2 eV. In our own tests, HSE06 in the whole stack differed from its edges alone by a mean of 0.15 eV, and by up to 0.7 (25%). An electrode twice as thick moved two stacks' barriers by up to 0.07 eV (3%), and Quantum ESPRESSO matched VASP's PBEsol barriers to a mean of 0.01 eV (under 1%). Faces of nearly the same energy can have very different barriers, and the search can miss a lower one. Between HfO₂, Hf₀.₅Zr₀.₅O₂ and ZrO₂ on one electrode, beyond the usual shift between those films, 30% of the barriers differed by over 0.25 eV (14% of their mean), and the worst by 2.5 eV, which can reverse the change on switching. So such a difference may come from the face that was found, and not from the film or electrode."], "members": [{"member": "AlN", "note": "Its cell has 58 Å², with an electrode strained by up to 5%. It has doubts on a distorted electrode.", "HSE06's edges on r²SCAN+rVV10's line-up": 2.65}, {"member": "GaN", "note": "Its cell has 61 Å², with an electrode strained by up to 3%.", "HSE06's edges on r²SCAN+rVV10's line-up": 1.37}, {"member": "Ga₀.₆₇Sc₀.₃₃N", "note": "Its cell has 28 Å², with an electrode strained by up to 1%.", "HSE06's edges on r²SCAN+rVV10's line-up": 1.97}, {"member": "ZnO", "note": "Its cell has 27 Å², with an electrode strained by up to 3%. It has doubts on the k-mesh and carriers that may spill into the film in r²SCAN+rVV10.", "HSE06's edges on r²SCAN+rVV10's line-up": 0.09}]}, {"quantity": "the electron barrier at the top electrode, with the polarisation pointing towards it, in eV", "methods_and_checks": ["Each is a shorted, periodic stack at 0 K, relaxed in r²SCAN+rVV10 in VASP from one domain, with interfaces that the learned potential PET-MAD proposed. The other methods are single points on that structure. The electrodes are strained onto the film, by amounts and in cells that can differ between members. An alloy is one ordered arrangement. A stack with an electrode of pure Fe, Co or Ni has collinear spin, and any other has no spin, even if it's magnetic. A barrier is the distance from the Fermi level to the film's band edge, extrapolated to its outermost cations along the straight line of the electrostatic potential at its middle's atoms, whose slope is the field. In a polar (001) fluorite that line is fitted with a tail from each face, which falls to 31% a plane, so its field is the one that the middle would have without the faces' distortions. These ideal interfaces miss our marks against measured ones, which are rough, oxidised and full of defects. Our 52 barriers with HSE06's edges are a mean of 0.6 eV (28%) off, counting three that we couldn't calculate as wholly wrong, and their changes between electrodes 0.47 eV (94%), with 71% of signs right. In GaN the Fermi level always came out too near the valence band, by up to 1.2 eV. In our own tests, HSE06 in the whole stack differed from its edges alone by a mean of 0.15 eV, and by up to 0.7 (25%). An electrode twice as thick moved two stacks' barriers by up to 0.07 eV (3%), and Quantum ESPRESSO matched VASP's PBEsol barriers to a mean of 0.01 eV (under 1%). Faces of nearly the same energy can have very different barriers, and the search can miss a lower one. Between HfO₂, Hf₀.₅Zr₀.₅O₂ and ZrO₂ on one electrode, beyond the usual shift between those films, 30% of the barriers differed by over 0.25 eV (14% of their mean), and the worst by 2.5 eV, which can reverse the change on switching. So such a difference may come from the face that was found, and not from the film or electrode."], "members": [{"member": "AlN", "note": "Its cell has 58 Å², with an electrode strained by up to 5%. It has doubts on a distorted electrode.", "r²SCAN+rVV10": 2.55, "PBEsol": 2.11, "LDA": 2.2, "RPBE": 2.18, "TASK": 3.29}, {"member": "GaN", "note": "Its cell has 61 Å², with an electrode strained by up to 3%.", "r²SCAN+rVV10": 1.0, "PBEsol": 0.75, "LDA": 0.8, "RPBE": 0.8}, {"member": "Ga₀.₆₇Sc₀.₃₃N", "note": "Its cell has 28 Å², with an electrode strained by up to 1%.", "r²SCAN+rVV10": 1.64, "PBEsol": 1.39, "LDA": 1.44, "RPBE": 1.48}, {"member": "ZnO", "note": "Its cell has 27 Å², with an electrode strained by up to 3%. It has doubts on the k-mesh and carriers that may spill into the film in r²SCAN+rVV10.", "r²SCAN+rVV10": -0.36, "PBEsol": -0.56, "LDA": -0.54, "RPBE": -0.44}], "agreement": {"margin": 0.05, "all methods": {"on_each_member's_sign": {"agree": 4, "disagree": 0}, "on_each_pair's_order": {"agree": 6, "disagree": 0}}, "PBEsol against r²SCAN+rVV10": {"on_each_member's_sign": {"agree": 4, "disagree": 0}, "on_each_pair's_order": {"agree": 6, "disagree": 0}, "mean_difference": -0.285, "mean_absolute_difference_as_percent_of_the_mean_size": 20.5, "mean_absolute_difference_in_changes_between_members_as_percent_of_their_mean_size": 7.7}, "LDA against r²SCAN+rVV10": {"on_each_member's_sign": {"agree": 4, "disagree": 0}, "on_each_pair's_order": {"agree": 6, "disagree": 0}, "mean_difference": -0.232, "mean_absolute_difference_as_percent_of_the_mean_size": 16.8, "mean_absolute_difference_in_changes_between_members_as_percent_of_their_mean_size": 5.4}, "RPBE against r²SCAN+rVV10": {"on_each_member's_sign": {"agree": 4, "disagree": 0}, "on_each_pair's_order": {"agree": 6, "disagree": 0}, "mean_difference": -0.202, "mean_absolute_difference_as_percent_of_the_mean_size": 14.6, "mean_absolute_difference_in_changes_between_members_as_percent_of_their_mean_size": 9.7}}}, {"quantity": "the electron barrier at the top electrode, with the polarisation pointing away from it, with HSE06's band edges, in eV", "methods_and_checks": ["Each is a shorted, periodic stack at 0 K, relaxed in r²SCAN+rVV10 in VASP from one domain, with interfaces that the learned potential PET-MAD proposed. The other methods are single points on that structure. The electrodes are strained onto the film, by amounts and in cells that can differ between members. An alloy is one ordered arrangement. A stack with an electrode of pure Fe, Co or Ni has collinear spin, and any other has no spin, even if it's magnetic. A barrier is the distance from the Fermi level to the film's band edge, extrapolated to its outermost cations along the straight line of the electrostatic potential at its middle's atoms, whose slope is the field. In a polar (001) fluorite that line is fitted with a tail from each face, which falls to 31% a plane, so its field is the one that the middle would have without the faces' distortions. The values with HSE06's edges are r²SCAN+rVV10's, moved by HSE06's shift of the edge in the film's bulk, so for one bulk their changes are r²SCAN+rVV10's own. These ideal interfaces miss our marks against measured ones, which are rough, oxidised and full of defects. Our 52 barriers with HSE06's edges are a mean of 0.6 eV (28%) off, counting three that we couldn't calculate as wholly wrong, and their changes between electrodes 0.47 eV (94%), with 71% of signs right. In GaN the Fermi level always came out too near the valence band, by up to 1.2 eV. In our own tests, HSE06 in the whole stack differed from its edges alone by a mean of 0.15 eV, and by up to 0.7 (25%). An electrode twice as thick moved two stacks' barriers by up to 0.07 eV (3%), and Quantum ESPRESSO matched VASP's PBEsol barriers to a mean of 0.01 eV (under 1%). Faces of nearly the same energy can have very different barriers, and the search can miss a lower one. Between HfO₂, Hf₀.₅Zr₀.₅O₂ and ZrO₂ on one electrode, beyond the usual shift between those films, 30% of the barriers differed by over 0.25 eV (14% of their mean), and the worst by 2.5 eV, which can reverse the change on switching. So such a difference may come from the face that was found, and not from the film or electrode."], "members": [{"member": "AlN", "note": "Its cell has 58 Å², with an electrode strained by up to 5%. It has doubts on a distorted electrode.", "HSE06's edges on r²SCAN+rVV10's line-up": 3.93}, {"member": "GaN", "note": "Its cell has 61 Å², with an electrode strained by up to 3%.", "HSE06's edges on r²SCAN+rVV10's line-up": 2.24}, {"member": "Ga₀.₆₇Sc₀.₃₃N", "note": "Its cell has 28 Å², with an electrode strained by up to 1%.", "HSE06's edges on r²SCAN+rVV10's line-up": 2.75}, {"member": "ZnO", "note": "Its cell has 27 Å², with an electrode strained by up to 3%. It has doubts on the k-mesh and carriers that may spill into the film in r²SCAN+rVV10.", "HSE06's edges on r²SCAN+rVV10's line-up": 0.43}]}, {"quantity": "the electron barrier at the top electrode, with the polarisation pointing away from it, in eV", "methods_and_checks": ["Each is a shorted, periodic stack at 0 K, relaxed in r²SCAN+rVV10 in VASP from one domain, with interfaces that the learned potential PET-MAD proposed. The other methods are single points on that structure. The electrodes are strained onto the film, by amounts and in cells that can differ between members. An alloy is one ordered arrangement. A stack with an electrode of pure Fe, Co or Ni has collinear spin, and any other has no spin, even if it's magnetic. A barrier is the distance from the Fermi level to the film's band edge, extrapolated to its outermost cations along the straight line of the electrostatic potential at its middle's atoms, whose slope is the field. In a polar (001) fluorite that line is fitted with a tail from each face, which falls to 31% a plane, so its field is the one that the middle would have without the faces' distortions. These ideal interfaces miss our marks against measured ones, which are rough, oxidised and full of defects. Our 52 barriers with HSE06's edges are a mean of 0.6 eV (28%) off, counting three that we couldn't calculate as wholly wrong, and their changes between electrodes 0.47 eV (94%), with 71% of signs right. In GaN the Fermi level always came out too near the valence band, by up to 1.2 eV. In our own tests, HSE06 in the whole stack differed from its edges alone by a mean of 0.15 eV, and by up to 0.7 (25%). An electrode twice as thick moved two stacks' barriers by up to 0.07 eV (3%), and Quantum ESPRESSO matched VASP's PBEsol barriers to a mean of 0.01 eV (under 1%). Faces of nearly the same energy can have very different barriers, and the search can miss a lower one. Between HfO₂, Hf₀.₅Zr₀.₅O₂ and ZrO₂ on one electrode, beyond the usual shift between those films, 30% of the barriers differed by over 0.25 eV (14% of their mean), and the worst by 2.5 eV, which can reverse the change on switching. So such a difference may come from the face that was found, and not from the film or electrode."], "members": [{"member": "AlN", "note": "Its cell has 58 Å², with an electrode strained by up to 5%. It has doubts on a distorted electrode.", "r²SCAN+rVV10": 3.84, "PBEsol": 3.28, "LDA": 3.38, "RPBE": 3.37, "TASK": 4.77}, {"member": "GaN", "note": "Its cell has 61 Å², with an electrode strained by up to 3%.", "r²SCAN+rVV10": 1.87, "PBEsol": 1.54, "LDA": 1.6, "RPBE": 1.62}, {"member": "Ga₀.₆₇Sc₀.₃₃N", "note": "Its cell has 28 Å², with an electrode strained by up to 1%.", "r²SCAN+rVV10": 2.42, "PBEsol": 2.1, "LDA": 2.16, "RPBE": 2.21}, {"member": "ZnO", "note": "Its cell has 27 Å², with an electrode strained by up to 3%. It has doubts on the k-mesh and carriers that may spill into the film in r²SCAN+rVV10.", "r²SCAN+rVV10": -0.01, "PBEsol": -0.28, "LDA": -0.24, "RPBE": -0.13}], "agreement": {"margin": 0.05, "all methods": {"on_each_member's_sign": {"agree": 3, "disagree": 0, "too_close_to_tell": 1}, "on_each_pair's_order": {"agree": 6, "disagree": 0}}, "PBEsol against r²SCAN+rVV10": {"on_each_member's_sign": {"agree": 3, "disagree": 0, "too_close_to_tell": 1}, "on_each_pair's_order": {"agree": 6, "disagree": 0}, "mean_difference": -0.37, "mean_absolute_difference_as_percent_of_the_mean_size": 18.2, "mean_absolute_difference_in_changes_between_members_as_percent_of_their_mean_size": 7.3}, "LDA against r²SCAN+rVV10": {"on_each_member's_sign": {"agree": 3, "disagree": 0, "too_close_to_tell": 1}, "on_each_pair's_order": {"agree": 6, "disagree": 0}, "mean_difference": -0.305, "mean_absolute_difference_as_percent_of_the_mean_size": 15.0, "mean_absolute_difference_in_changes_between_members_as_percent_of_their_mean_size": 5.8}, "RPBE against r²SCAN+rVV10": {"on_each_member's_sign": {"agree": 3, "disagree": 0, "too_close_to_tell": 1}, "on_each_pair's_order": {"agree": 6, "disagree": 0}, "mean_difference": -0.262, "mean_absolute_difference_as_percent_of_the_mean_size": 12.9, "mean_absolute_difference_in_changes_between_members_as_percent_of_their_mean_size": 9.0}}}, {"quantity": "the upward polarisation in the film's middle, as a share of the bulk's at the same strain, after relaxing from the upward state", "methods_and_checks": ["Each is a shorted, periodic stack at 0 K, relaxed in r²SCAN+rVV10 in VASP from one domain, with interfaces that the learned potential PET-MAD proposed. The other methods are single points on that structure. The electrodes are strained onto the film, by amounts and in cells that can differ between members. An alloy is one ordered arrangement. A stack with an electrode of pure Fe, Co or Ni has collinear spin, and any other has no spin, even if it's magnetic. The barriers' changes on switching also miss our mark. Eight are a mean of 0.7 eV (130%) from measured ones, which is worse than guessing no change. SrRuO₃'s screening length on BaTiO₃ is 2.1 and 3.4 times two measured ones. An electrode twice as thick moved two stacks' changes by 0.05 eV (14 and 10%). Faces of nearly the same energy can have very different barriers, and the search can miss a lower one. Between HfO₂, Hf₀.₅Zr₀.₅O₂ and ZrO₂ on one electrode, beyond the usual shift between those films, 30% of the barriers differed by over 0.25 eV (14% of their mean), and the worst by 2.5 eV, which can reverse the change on switching. So such a difference may come from the face that was found, and not from the film or electrode."], "members": [{"member": "AlN", "note": "Its cell has 58 Å², with an electrode strained by up to 5%. It has doubts on a distorted electrode.", "r²SCAN+rVV10": 0.97}, {"member": "GaN", "note": "Its cell has 61 Å², with an electrode strained by up to 3%.", "r²SCAN+rVV10": 0.98}, {"member": "Ga₀.₆₇Sc₀.₃₃N", "note": "Its cell has 28 Å², with an electrode strained by up to 1%.", "r²SCAN+rVV10": 0.97}, {"member": "ZnO", "note": "Its cell has 27 Å², with an electrode strained by up to 3%. It has doubts on the k-mesh and carriers that may spill into the film in r²SCAN+rVV10.", "r²SCAN+rVV10": 0.99}]}, {"quantity": "the top electrode's electron barrier with the polarisation pointing away from it, less that with it pointing towards it, in eV", "methods_and_checks": ["Each is a shorted, periodic stack at 0 K, relaxed in r²SCAN+rVV10 in VASP from one domain, with interfaces that the learned potential PET-MAD proposed. The other methods are single points on that structure. The electrodes are strained onto the film, by amounts and in cells that can differ between members. An alloy is one ordered arrangement. A stack with an electrode of pure Fe, Co or Ni has collinear spin, and any other has no spin, even if it's magnetic. A barrier is the distance from the Fermi level to the film's band edge, extrapolated to its outermost cations along the straight line of the electrostatic potential at its middle's atoms, whose slope is the field. In a polar (001) fluorite that line is fitted with a tail from each face, which falls to 31% a plane, so its field is the one that the middle would have without the faces' distortions. A cubic electrode on a perovskite starts from one registry in both polarities, and otherwise each polarity has its own lowest interfaces. A change in their bonding can outweigh the imperfect screening, and reverse the sign. The barriers' changes on switching also miss our mark. Eight are a mean of 0.7 eV (130%) from measured ones, which is worse than guessing no change. SrRuO₃'s screening length on BaTiO₃ is 2.1 and 3.4 times two measured ones. An electrode twice as thick moved two stacks' changes by 0.05 eV (14 and 10%). Faces of nearly the same energy can have very different barriers, and the search can miss a lower one. Between HfO₂, Hf₀.₅Zr₀.₅O₂ and ZrO₂ on one electrode, beyond the usual shift between those films, 30% of the barriers differed by over 0.25 eV (14% of their mean), and the worst by 2.5 eV, which can reverse the change on switching. So such a difference may come from the face that was found, and not from the film or electrode."], "members": [{"member": "AlN", "note": "Its cell has 58 Å², with an electrode strained by up to 5%. It has doubts on a distorted electrode.", "r²SCAN+rVV10": 1.28, "PBEsol": 1.17, "LDA": 1.18, "RPBE": 1.19, "TASK": 1.47}, {"member": "GaN", "note": "Its cell has 61 Å², with an electrode strained by up to 3%.", "r²SCAN+rVV10": 0.87, "PBEsol": 0.79, "LDA": 0.8, "RPBE": 0.82}, {"member": "Ga₀.₆₇Sc₀.₃₃N", "note": "Its cell has 28 Å², with an electrode strained by up to 1%.", "r²SCAN+rVV10": 0.79, "PBEsol": 0.71, "LDA": 0.72, "RPBE": 0.74}, {"member": "ZnO", "note": "Its cell has 27 Å², with an electrode strained by up to 3%. It has doubts on the k-mesh and carriers that may spill into the film in r²SCAN+rVV10.", "r²SCAN+rVV10": 0.35, "PBEsol": 0.28, "LDA": 0.29, "RPBE": 0.31}], "agreement": {"margin": 0.05, "all methods": {"on_each_member's_sign": {"agree": 4, "disagree": 0}, "on_each_pair's_order": {"agree": 6, "disagree": 0}}, "PBEsol against r²SCAN+rVV10": {"on_each_member's_sign": {"agree": 4, "disagree": 0}, "on_each_pair's_order": {"agree": 6, "disagree": 0}, "mean_difference": -0.085, "mean_absolute_difference_as_percent_of_the_mean_size": 10.3, "mean_absolute_difference_in_changes_between_members_as_percent_of_their_mean_size": 4.2}, "LDA against r²SCAN+rVV10": {"on_each_member's_sign": {"agree": 4, "disagree": 0}, "on_each_pair's_order": {"agree": 6, "disagree": 0}, "mean_difference": -0.075, "mean_absolute_difference_as_percent_of_the_mean_size": 9.1, "mean_absolute_difference_in_changes_between_members_as_percent_of_their_mean_size": 4.2}, "RPBE against r²SCAN+rVV10": {"on_each_member's_sign": {"agree": 4, "disagree": 0}, "on_each_pair's_order": {"agree": 6, "disagree": 0}, "mean_difference": -0.0575, "mean_absolute_difference_as_percent_of_the_mean_size": 7.0, "mean_absolute_difference_in_changes_between_members_as_percent_of_their_mean_size": 5.2}}}, {"quantity": "the top electrode's effective screening length, in Å", "methods_and_checks": ["Each is a shorted, periodic stack at 0 K, relaxed in r²SCAN+rVV10 in VASP from one domain, with interfaces that the learned potential PET-MAD proposed. The other methods are single points on that structure. The electrodes are strained onto the film, by amounts and in cells that can differ between members. An alloy is one ordered arrangement. A stack with an electrode of pure Fe, Co or Ni has collinear spin, and any other has no spin, even if it's magnetic. A barrier is the distance from the Fermi level to the film's band edge, extrapolated to its outermost cations along the straight line of the electrostatic potential at its middle's atoms, whose slope is the field. In a polar (001) fluorite that line is fitted with a tail from each face, which falls to 31% a plane, so its field is the one that the middle would have without the faces' distortions. The effective screening length is ε₀ times the barrier's change on switching, over the displacement field's. A cubic electrode on a perovskite starts from one registry in both polarities, and otherwise each polarity has its own lowest interfaces. A change in their bonding can outweigh the imperfect screening, and reverse the sign. The barriers' changes on switching also miss our mark. Eight are a mean of 0.7 eV (130%) from measured ones, which is worse than guessing no change. SrRuO₃'s screening length on BaTiO₃ is 2.1 and 3.4 times two measured ones. An electrode twice as thick moved two stacks' changes by 0.05 eV (14 and 10%). Faces of nearly the same energy can have very different barriers, and the search can miss a lower one. Between HfO₂, Hf₀.₅Zr₀.₅O₂ and ZrO₂ on one electrode, beyond the usual shift between those films, 30% of the barriers differed by over 0.25 eV (14% of their mean), and the worst by 2.5 eV, which can reverse the change on switching. So such a difference may come from the face that was found, and not from the film or electrode."], "members": [{"member": "AlN", "note": "Its cell has 58 Å², with an electrode strained by up to 5%. It has doubts on a distorted electrode.", "r²SCAN+rVV10": 0.044}, {"member": "GaN", "note": "Its cell has 61 Å², with an electrode strained by up to 3%.", "r²SCAN+rVV10": 0.03}, {"member": "Ga₀.₆₇Sc₀.₃₃N", "note": "Its cell has 28 Å², with an electrode strained by up to 1%.", "r²SCAN+rVV10": 0.032}, {"member": "ZnO", "note": "Its cell has 27 Å², with an electrode strained by up to 3%. It has doubts on the k-mesh and carriers that may spill into the film in r²SCAN+rVV10.", "r²SCAN+rVV10": 0.018}]}, {"quantity": "the field along the polarisation, in MV/cm", "methods_and_checks": ["Each is a shorted, periodic stack at 0 K, relaxed in r²SCAN+rVV10 in VASP from one domain, with interfaces that the learned potential PET-MAD proposed. The other methods are single points on that structure. The electrodes are strained onto the film, by amounts and in cells that can differ between members. An alloy is one ordered arrangement. A stack with an electrode of pure Fe, Co or Ni has collinear spin, and any other has no spin, even if it's magnetic. A barrier is the distance from the Fermi level to the film's band edge, extrapolated to its outermost cations along the straight line of the electrostatic potential at its middle's atoms, whose slope is the field. In a polar (001) fluorite that line is fitted with a tail from each face, which falls to 31% a plane, so its field is the one that the middle would have without the faces' distortions. A cubic electrode on a perovskite starts from one registry in both polarities, and otherwise each polarity has its own lowest interfaces. A change in their bonding can outweigh the imperfect screening, and reverse the sign. The barriers' changes on switching also miss our mark. Eight are a mean of 0.7 eV (130%) from measured ones, which is worse than guessing no change. SrRuO₃'s screening length on BaTiO₃ is 2.1 and 3.4 times two measured ones. An electrode twice as thick moved two stacks' changes by 0.05 eV (14 and 10%). Faces of nearly the same energy can have very different barriers, and the search can miss a lower one. Between HfO₂, Hf₀.₅Zr₀.₅O₂ and ZrO₂ on one electrode, beyond the usual shift between those films, 30% of the barriers differed by over 0.25 eV (14% of their mean), and the worst by 2.5 eV, which can reverse the change on switching. So such a difference may come from the face that was found, and not from the film or electrode."], "members": [{"member": "AlN", "note": "Its cell has 58 Å², with an electrode strained by up to 5%. It has doubts on a distorted electrode.", "r²SCAN+rVV10": -7.39, "PBEsol": -6.73, "LDA": -6.82, "RPBE": -6.86, "TASK": -8.49}, {"member": "GaN", "note": "Its cell has 61 Å², with an electrode strained by up to 3%.", "r²SCAN+rVV10": -4.78, "PBEsol": -4.37, "LDA": -4.39, "RPBE": -4.52}, {"member": "Ga₀.₆₇Sc₀.₃₃N", "note": "Its cell has 28 Å², with an electrode strained by up to 1%.", "r²SCAN+rVV10": -4.35, "PBEsol": -3.93, "LDA": -3.96, "RPBE": -4.07}, {"member": "ZnO", "note": "Its cell has 27 Å², with an electrode strained by up to 3%. It has doubts on the k-mesh and carriers that may spill into the film in r²SCAN+rVV10.", "r²SCAN+rVV10": -1.9, "PBEsol": -1.54, "LDA": -1.6, "RPBE": -1.7}], "agreement": {"margin": 0.3, "all methods": {"on_each_member's_sign": {"agree": 4, "disagree": 0}, "on_each_pair's_order": {"agree": 6, "disagree": 0}}, "PBEsol against r²SCAN+rVV10": {"on_each_member's_sign": {"agree": 4, "disagree": 0}, "on_each_pair's_order": {"agree": 6, "disagree": 0}, "mean_difference": 0.462, "mean_absolute_difference_as_percent_of_the_mean_size": 10.0, "mean_absolute_difference_in_changes_between_members_as_percent_of_their_mean_size": 5.4}, "LDA against r²SCAN+rVV10": {"on_each_member's_sign": {"agree": 4, "disagree": 0}, "on_each_pair's_order": {"agree": 6, "disagree": 0}, "mean_difference": 0.412, "mean_absolute_difference_as_percent_of_the_mean_size": 9.0, "mean_absolute_difference_in_changes_between_members_as_percent_of_their_mean_size": 4.8}, "RPBE against r²SCAN+rVV10": {"on_each_member's_sign": {"agree": 4, "disagree": 0}, "on_each_pair's_order": {"agree": 6, "disagree": 0}, "mean_difference": 0.317, "mean_absolute_difference_as_percent_of_the_mean_size": 6.9, "mean_absolute_difference_in_changes_between_members_as_percent_of_their_mean_size": 6.0}}}]}